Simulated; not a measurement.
{"formula": "Sc2SiSe", "space_group": "P4/mmm", "property": "band gap", "method": {"name": "HSE06, without phonons or spin–orbit coupling", "program": "dft", "known_error": "In our tests HSE06 closed several narrow gaps, of up to 0.3 eV, and an optical one of 0.75 eV. A zero can also be false where the real crystal has a lower symmetry."}, "notes": ["The calculation keeps the crystal's symmetry, so it could miss a gap that needs orbitals or charges to order, or atoms to pair."], "values": {"band_gap_eV": 0.0}, "structure": {"cell": {"a": 3.87, "c": 5.448}, "sites": [["Sc", "1a", 0, 0, 0], ["Sc", "1d", 0.5, 0.5, 0.5], ["Si", "1b", 0, 0, 0.5], ["Se", "1c", 0.5, 0.5, 0]], "relaxed_in": "r²SCAN", "starting_structure": "a calculated one from the Alexandria database"}, "ground_state": {"method": "r²SCAN", "program": "dft", "energy_above_hull_meV_per_atom": 70, "band_gap_eV": 0.0, "magnetic_order": "none"}, "notes_on_the_results": {"notes": ["The remaining notes are on the crystal's structure and ground state.", "Another structure of this formula, one from Alexandria in space group Cmcm, lies 67 meV per atom below the crystal."]}, "run_times": {"this_property": ["HSE06 single point with band energies (4 atoms, 245 k-points, bands at 6 k-points): 12 s on 16 vCPUs (AMD EPYC)."]}}